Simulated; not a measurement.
{"formula": "LaYCo8B2", "space_group": "P6/mmm", "property": "orbital make-up of the electronic states", "method": {"name": "r²SCAN, with Löwdin's projections of the states", "program": "our DFT code", "known_error": "In our tests on 61 crystals, our DFT code and VASP agreed within 0.05 eV on a centre and 1 point on a share nine times in ten, but another choice of orbitals often changes a share by 10 to 60% of itself, and typically moves a centre by 0.1 eV, or by 0.3 for an early metal's d and 0.7 for a metal's p."}, "notes": ["Our DFT code projects the states on free atoms' orbitals, made orthogonal by Löwdin's method, and our own script averages over energy, so counts and shares are approximate.", "A shell's centre is the mean energy of the middle 80% of its filled states, over all its element's atoms, and its marks are the means around their 10% and 90% points. Its count includes its share of the bonds, so a formally empty shell has one too.", "Energies are from the Fermi level, and states are counted down to −12 eV, or −17 for La 5d, Y 4d and B 2p. A shell may have gaps between its marks, so its centre is a mean and needn't be a level. Weight in a distant band can pull a mark far out, and the centre too.", "Densities of states are of both spins, and are converged to about 5%, except beside narrow peaks and in dips. Those at the Fermi level are averaged over about 0.1 eV, so beside a steep edge they take in its tail.", "The rest of the states lies in shells that aren't named, such as most elements' outer s, or in no orbital, as between the atoms. Most metals' empty p shells aren't projected on, so their neighbours' counts and shares take in part of that weight.", "The d shells of La and Y are wide enough to take in part of the neighbours' states, so their weight in the filled states and at the Fermi level can be too high.", "The f shell of La is empty in the free atom, so its count is mixed in from other states, and its weight in the filled states and at the Fermi level depends much on the projection.", "The remaining notes are on the crystal's structure and ground state.", "r²SCAN puts the magnetic metals Cr, Fe and Co too low in energy beside many of their compounds, so one that has been made can seem unstable, most of all where that element is among its competing phases.", "r²SCAN can give a metal moments that are too large, or that the real one lacks, and can choose the wrong order."], "caution": "The crystal's structure or ground state is in some doubt; see the notes after the results.", "values": {"filled_shells": {"La 5d": {"electrons_per_atom": 2.6, "centre_eV": -2.8, "lower_mark_eV": -5.0, "upper_mark_eV": -0.8}, "La 4f": {"electrons_per_atom": 0.2, "centre_eV": -1.86, "lower_mark_eV": -3.8, "upper_mark_eV": -0.3}, "Y 4d": {"electrons_per_atom": 2.2, "centre_eV": -3.08, "lower_mark_eV": -7.8, "upper_mark_eV": -0.8}, "Co 3d": {"electrons_per_atom": 7.8, "centre_eV": -2.37, "lower_mark_eV": -4.3, "upper_mark_eV": -0.8}, "B 2p": {"electrons_per_atom": 2.7, "centre_eV": -4.17, "lower_mark_eV": -6.3, "upper_mark_eV": -1.5}}, "states_at_the_fermi_level_per_eV_per_atom": 0.5, "mean_states_per_eV_per_atom_in_ranges_from_the_fermi_level": {"−1.5 to 0 eV": 1.08, "−0.3 to 0 eV": 0.61, "0 to 0.3 eV": 0.78, "0 to 1.5 eV": 0.79}, "shares_at_the_fermi_level_percent": {"Co 3d": 76, "B 2p": 6, "La 5d": 5, "Y 4d": 3, "La 4f": 1, "the rest": 9}, "states_at_the_fermi_level_per_eV_per_atom_of_its_element": {"La 5d": 0.29, "La 4f": 0.058, "Y 4d": 0.17, "Co 3d": 0.57, "B 2p": 0.18}}, "structure": {"cell": {"a": 5.074, "c": 6.805}, "sites": [["La", "1a", 0, 0, 0], ["Y", "1b", 0, 0, 0.5], ["Co", "2c", "1/3", "2/3", 0], ["Co", "6i", 0.5, 0, 0.2905], ["B", "2d", "1/3", "2/3", 0.5]], "relaxed_in": "r²SCAN", "starting_structure": "a calculated one from the Materials Project"}, "ground_state": {"method": "r²SCAN", "program": "our DFT code", "energy_above_hull_meV_per_atom": 75, "magnetic_order": "ferromagnetic"}, "notes_on_the_results": {"notes": ["Within 1.5 eV of the Fermi level the density of states, per eV and atom and averaged over about 0.1 eV, is highest (1.78) at −1.40 eV. Within 1.5 eV of the Fermi level it is lowest (0.50) at −0.05 eV.", "The remaining notes are on the crystal's structure and ground state.", "In its magnetic order, a distortion strains the crystal by up to 1.4% and shifts atoms by up to 0.02 Å, which is averaged out in the structure that is given.", "The search for the ground state has two passes, and its times and messages cover both. That descent is used where it ends clearly lower. The competing phases had no such descent, so a magnetic one may have a lower state too, which would raise the crystal against it.", "The filling of the orbitals can lower the symmetry, and so split sites and k-points that would be equivalent. The space group, polarity and names of k-points here are those of the structure with any slight distortion averaged out. To within 0.01 Å, the relaxed atoms themselves have the space group Cmmm."]}, "run_times": {"this_property": ["Our DFT code, r²SCAN single point with density of states (12 atoms, 320 k-points, 2,250-point k-mesh for the density of states, spin-polarised): 7.1 min on 4 vCPUs (Intel Xeon)."]}}